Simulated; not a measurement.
{"formula": "Fe4RhIr3", "space_group": "Pmmm", "property": "orbital make-up of the electronic states", "method": {"name": "r²SCAN, with Löwdin's projections of the states", "program": "our DFT code", "known_error": "In our tests on 61 crystals, our DFT code and VASP agreed within 0.05 eV on a centre and 1 point on a share nine times in ten, but another choice of orbitals often changes a share by 10 to 60% of itself, and typically moves a centre by 0.1 eV, or by 0.3 for an early metal's d and 0.7 for a metal's p."}, "notes": ["Our DFT code projects the states on free atoms' orbitals, made orthogonal by Löwdin's method, and our own script averages over energy, so counts and shares are approximate.", "A shell's centre is the mean energy of the middle 80% of its filled states, over all its element's atoms, and its marks are the means around their 10% and 90% points. Its count includes its share of the bonds, so a formally empty shell has one too.", "Energies are from the Fermi level, and states are counted down to −12 eV. A shell may have gaps between its marks, so its centre is a mean and needn't be a level. Weight in a distant band can pull a mark far out, and the centre too.", "Densities of states are of both spins, and are converged to about 5%, except beside narrow peaks and in dips. Those at the Fermi level are averaged over about 0.1 eV, so beside a steep edge they take in its tail.", "The rest of the states lies in shells that aren't named, such as most elements' outer s, or in no orbital, as between the atoms. Most metals' empty p shells aren't projected on, so their neighbours' counts and shares take in part of that weight.", "These states are calculated without spin–orbit coupling, which would split Ir 5d.", "The remaining notes are on the crystal's structure and ground state.", "r²SCAN puts the magnetic metals Cr, Fe and Co too low in energy beside many of their compounds, so one that has been made can seem unstable, most of all where that element is among its competing phases.", "r²SCAN can give a metal moments that are too large, or that the real one lacks, and can choose the wrong order."], "caution": "The crystal's structure or ground state is in some doubt; see the notes after the results.", "values": {"filled_shells": {"Fe 3d": {"electrons_per_atom": 6.4, "centre_eV": -4.19, "lower_mark_eV": -6.1, "upper_mark_eV": -1.7}, "Rh 4d": {"electrons_per_atom": 8.4, "centre_eV": -3.3, "lower_mark_eV": -5.7, "upper_mark_eV": -1.3}, "Ir 5d": {"electrons_per_atom": 8.1, "centre_eV": -3.76, "lower_mark_eV": -6.2, "upper_mark_eV": -1.4}}, "states_at_the_fermi_level_per_eV_per_atom": 0.25, "mean_states_per_eV_per_atom_in_ranges_from_the_fermi_level": {"−1.5 to 0 eV": 0.6, "−0.3 to 0 eV": 0.13, "0 to 0.3 eV": 0.87, "0 to 1.5 eV": 1.47}, "shares_at_the_fermi_level_percent": {"Fe 3d": 40, "Ir 5d": 30, "Rh 4d": 25, "the rest": 5}, "states_at_the_fermi_level_per_eV_per_atom_of_its_element": {"Fe 3d": 0.2, "Rh 4d": 0.5, "Ir 5d": 0.19}}, "structure": {"cell": {"a": 2.994, "b": 4.221, "c": 8.439}, "sites": [["Fe", "1a", 0, 0, 0], ["Fe", "1c", 0, 0, 0.5], ["Fe", "2r", 0, 0.5, 0.2494], ["Rh", "1f", 0.5, 0.5, 0], ["Ir", "1h", 0.5, 0.5, 0.5], ["Ir", "2s", 0.5, 0, 0.2492]], "relaxed_in": "r²SCAN", "starting_structure": "a calculated one from the Alexandria database"}, "ground_state": {"method": "r²SCAN", "program": "our DFT code", "energy_above_hull_meV_per_atom": 3, "magnetic_order": "antiferromagnetic"}, "notes_on_the_results": {"notes": ["Within 1.5 eV of the Fermi level the density of states, per eV and atom and averaged over about 0.1 eV, is highest (2.59) at +1.20 eV. It stays above half of that from +0.58 to +1.38 eV. Within 1.5 eV of the Fermi level it is lowest (0.12) at −0.20 eV.", "The remaining notes are on the crystal's structure and ground state.", "The crystal's relaxation moved far from the starting structure."]}, "run_times": {"this_property": ["Our DFT code, r²SCAN single point with density of states (16 atoms, 270 k-points, 1,408-point k-mesh for the density of states, spin-polarised): 3.8 min on 16 vCPUs (Intel Xeon)."]}}